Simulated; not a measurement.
{"material": "amorphous Ta₀.₆Y₀.₄O₂.₁ on GaN", "family": "amorphous insulators on GaN and silicon carbide", "design": {"channel": "GaN", "host": "Ta", "guest": "Y", "share": 0.4, "nitrogen": 0}, "what": "one cell of amorphous Ta₀.₆Y₀.₄O₂.₁", "formula": "Ta19Y13O67", "method": "Quenched from the melt with the learned potential PET-MAD, which also gave the vibrations, and relaxed with its cell in r²SCAN (our DFT code). The gap with vibrations is from one snapshot, so its difference from the gap at rest is noisy. A gap is at Γ. It passes over one filled level for every 20 anions, and up to as many empty ones that are spread over fewer than ten atoms. The optical permittivity is from r²SCAN in VASP.", "check_against_measurements": {"summary": "Barriers for holes were compared with 18 photoemission values from three groups, mostly of simple oxides on GaN. A change of insulator within one group's values was 0.63 eV off, against 1.03 eV for predicting no change, but among the metal oxides alone it was hardly better than predicting no change. Barriers for electrons failed the same check (1.6 eV off, no better than no change), and oxynitrides, the interface's own dipole and the other properties are unchecked.", "properties": {"barrier for holes": {"bar": "missed, with an error in a change of 0.63 eV, where 0.5 was allowed and predicting no change gives 1.03", "least_change_taken_as_resolved": "0.65 eV"}}, "failed": {"barrier for electrons": "an error in a change of 1.63 eV, against a bar of 0.50 and 1.60 for predicting no change"}}, "known_limit": "Against 12 measured cases on GaN and SiC, ten of this method's conduction edges were within about 0.8 eV, as often high as low. MgO's was about 3 eV too low, and that of an oxide of Al and Ti 1.5 eV too high. So a change in the barrier for electrons between insulators was no better than predicting none.", "caveats": ["By our own rule, a cell is partly crystallised if its cations' strongest Bragg peak is over half a perfect crystal's. Glassy ones have 0.15 to 0.4 of it, and some lie between.", "The hybrid's gaps of these glasses can miss those of real films by about 2 eV either way. Silica's is 9.9 eV against a measured 8.9 (Afanas'ev and Stesmans, 2000), and MgO's barriers on GaN are 2.3 eV for holes and 0.1 for electrons, against a measured 1.2 and 2.8 (Supardan and colleagues, 2019)."], "quench_ps": 13.8, "partly_crystallised": false, "density_g_cm3": 6.617, "optical_permittivity_zz": 3.854, "gap_ev": {"r2scan": 4.165, "hse06": 5.258, "dielectric_dependent_pbe0": 6.116, "dielectric_dependent_pbe0_with_vibrations": 5.906}, "cations": {"Ta": {"anions_around": 5.526, "median_bond_angstrom": 1.958}, "Y": {"anions_around": 6.923, "median_bond_angstrom": 2.329}}, "largest_force_left_ev_angstrom": 0.033, "structure_from_learned_potential": {"lattice_angstrom": [[11.25, 0.0, 0.0], [0.0, 11.25, 0.0], [0.0, 0.0, 11.25]], "sites_fractional": [["O", 0.0647, 0.6484, 0.6481], ["O", 0.4472, 0.1797, 0.3112], ["O", 0.978, 0.386, 0.5841], ["Ta", 0.6092, 0.042, 0.0641], ["Ta", 0.5607, 0.3136, 0.2958], ["O", 0.7411, 0.9407, 0.0394], ["Y", 0.5931, 0.8177, 0.2933], ["Ta", 0.1569, 0.1854, 0.9169], ["O", 0.7924, 0.5482, 0.9774], ["O", 0.4488, 0.6963, 0.7092], ["Y", 0.4199, 0.398, 0.9747], ["O", 0.6567, 0.9891, 0.3912], ["O", 0.9889, 0.2198, 0.87], ["Ta", 0.2798, 0.747, 0.3696], ["O", 0.6643, 0.1461, 0.1885], ["O", 0.7568, 0.7331, 0.2013], ["O", 0.9279, 0.7737, 0.8253], ["O", 0.5503, 0.8007, 0.4924], ["O", 0.8777, 0.0395, 0.4499], ["O", 0.4302, 0.4297, 0.6061], ["Ta", 0.3255, 0.3632, 0.7116], ["Y", 0.5537, 0.107, 0.7854], ["O", 0.014, 0.6366, 0.0096], ["O", 0.9043, 0.2499, 0.3342], ["O", 0.9851, 0.8497, 0.2315], ["O", 0.9239, 0.5904, 0.4661], ["O", 0.862, 0.3026, 0.059], ["O", 0.2651, 0.2656, 0.0121], ["Ta", 0.6053, 0.9461, 0.5485], ["O", 0.3063, 0.6467, 0.4984], ["Y", 0.8713, 0.1075, 0.994], ["O", 0.787, 0.3675, 0.7828], ["Ta", 0.3008, 0.0097, 0.5383], ["O", 0.8546, 0.7937, 0.4139], ["Ta", 0.7948, 0.1297, 0.3203], ["Ta", 0.8209, 0.642, 0.3317], ["Y", 0.5161, 0.588, 0.5203], ["O", 0.7514, 0.882, 0.6131], ["O", 0.2005, 0.4624, 0.6258], ["Ta", 0.0801, 0.9796, 0.1495], ["O", 0.1578, 0.7122, 0.8465], ["O", 0.692, 0.0912, 0.6419], ["Y", 0.2659, 0.6403, 0.6994], ["Y", 0.0745, 0.9041, 0.793], ["Ta", 0.0661, 0.511, 0.5305], ["Y", 0.2108, 0.6733, 0.0467], ["O", 0.204, 0.6515, 0.2561], ["O", 0.0797, 0.0341, 0.3229], ["O", 0.2218, 0.2863, 0.2548], ["O", 0.1933, 0.8557, 0.1093], ["O", 0.8802, 0.0574, 0.1964], ["O", 0.6533, 0.5655, 0.6556], ["O", 0.6509, 0.704, 0.8644], ["O", 0.8873, 0.5221, 0.2272], ["O", 0.5805, 0.4577, 0.8905], ["O", 0.5174, 0.9569, 0.9192], ["Y", 0.8718, 0.7291, 0.6169], ["Ta", 0.8563, 0.0346, 0.6404], ["O", 0.4296, 0.7103, 0.3019], ["O", 0.4824, 0.4382, 0.3716], ["Y", 0.3538, 0.9437, 0.0313], ["O", 0.9911, 0.9275, 0.0074], ["O", 0.0355, 0.4509, 0.8212], ["O", 0.4586, 0.057, 0.5723], ["O", 0.2367, 0.918, 0.6594], ["O", 0.9284, 0.1862, 0.6434], ["O", 0.516, 0.9228, 0.1537], ["O", 0.4307, 0.2614, 0.7993], ["O", 0.2095, 0.0292, 0.8947], ["O", 0.9812, 0.9086, 0.5997], ["O", 0.5425, 0.9109, 0.7141], ["O", 0.1191, 0.8061, 0.4332], ["O", 0.4386, 0.3432, 0.1611], ["O", 0.1323, 0.446, 0.3937], ["O", 0.4471, 0.1272, 0.0536], ["O", 0.8625, 0.5823, 0.7485], ["O", 0.1913, 0.2527, 0.7639], ["Ta", 0.7002, 0.5332, 0.8097], ["Ta", 0.9395, 0.3269, 0.7461], ["O", 0.0644, 0.1322, 0.0629], ["O", 0.8998, 0.0122, 0.7984], ["O", 0.3114, 0.5199, 0.0821], ["O", 0.3221, 0.9157, 0.4012], ["Ta", 0.3427, 0.1926, 0.1803], ["O", 0.2102, 0.1429, 0.5116], ["Ta", 0.8017, 0.4416, 0.1056], ["Ta", 0.9909, 0.903, 0.3965], ["Y", 0.3016, 0.4713, 0.267], ["Ta", 0.0064, 0.6195, 0.8431], ["O", 0.6726, 0.1397, 0.9342], ["O", 0.6599, 0.4056, 0.1832], ["O", 0.6774, 0.2502, 0.393], ["O", 0.3185, 0.4838, 0.8241], ["Ta", 0.5125, 0.7908, 0.8311], ["O", 0.6761, 0.6108, 0.3922], ["O", 0.25, 0.0538, 0.1677], ["Y", 0.86, 0.7856, 0.0368], ["Y", 0.0869, 0.2387, 0.3884], ["O", 0.3818, 0.7658, 0.9407]]}, "structure_after_r2scan": {"lattice_angstrom": [[11.373, 0.333, 0.269], [0.333, 11.371, -0.096], [0.269, -0.096, 11.012]], "sites_fractional": [["O", 0.058, 0.6572, 0.6452], ["O", 0.4393, 0.1804, 0.3121], ["O", 0.0288, 0.3557, 0.5655], ["Ta", 0.606, 0.0411, 0.0661], ["Ta", 0.5506, 0.3076, 0.2956], ["O", 0.7423, 0.9386, 0.0504], ["Y", 0.602, 0.8152, 0.2833], ["Ta", 0.1649, 0.19, 0.9191], ["O", 0.7815, 0.5364, 0.9878], ["O", 0.4501, 0.6913, 0.7005], ["Y", 0.4218, 0.3942, 0.971], ["O", 0.6591, 0.9891, 0.3832], ["O", 0.9978, 0.2, 0.8605], ["Ta", 0.2974, 0.7548, 0.3537], ["O", 0.6644, 0.1479, 0.1849], ["O", 0.7784, 0.7282, 0.2159], ["O", 0.9286, 0.7832, 0.8337], ["O", 0.5498, 0.808, 0.4818], ["O", 0.8681, 0.0296, 0.4447], ["O", 0.444, 0.419, 0.6128], ["Ta", 0.3207, 0.3787, 0.7115], ["Y", 0.5351, 0.1013, 0.7918], ["O", 0.0169, 0.6373, 0.0112], ["O", 0.8939, 0.2405, 0.3431], ["O", 0.9882, 0.8569, 0.2281], ["O", 0.9014, 0.5677, 0.4973], ["O", 0.8587, 0.2963, 0.0521], ["O", 0.2568, 0.2729, 0.0238], ["Ta", 0.6006, 0.9478, 0.5429], ["O", 0.332, 0.6514, 0.4785], ["Y", 0.8634, 0.1101, 0.9879], ["O", 0.822, 0.371, 0.7714], ["Ta", 0.2981, 0.9945, 0.5449], ["O", 0.8826, 0.7718, 0.4215], ["Ta", 0.7882, 0.1266, 0.3202], ["Ta", 0.827, 0.6255, 0.3461], ["Y", 0.525, 0.5734, 0.5287], ["O", 0.747, 0.887, 0.6056], ["O", 0.2138, 0.4823, 0.6134], ["Ta", 0.0783, 0.9948, 0.1506], ["O", 0.1534, 0.72, 0.842], ["O", 0.6784, 0.0942, 0.6426], ["Y", 0.264, 0.6723, 0.6781], ["Y", 0.065, 0.9093, 0.7982], ["Ta", 0.064, 0.5139, 0.5361], ["Y", 0.219, 0.6785, 0.036], ["O", 0.2167, 0.6683, 0.2447], ["O", 0.0734, 0.0319, 0.3286], ["O", 0.2143, 0.2922, 0.2846], ["O", 0.1913, 0.8669, 0.104], ["O", 0.8857, 0.0601, 0.1882], ["O", 0.6638, 0.549, 0.6564], ["O", 0.6383, 0.689, 0.8607], ["O", 0.8838, 0.5005, 0.2379], ["O", 0.5907, 0.4388, 0.8898], ["O", 0.5233, 0.9452, 0.924], ["Y", 0.8659, 0.7351, 0.6308], ["Ta", 0.8431, 0.0394, 0.6381], ["O", 0.4396, 0.7262, 0.2646], ["O", 0.4725, 0.4379, 0.373], ["Y", 0.3584, 0.9445, 0.0428], ["O", 0.9983, 0.9417, 0.9987], ["O", 0.035, 0.4591, 0.7993], ["O", 0.4463, 0.0533, 0.5768], ["O", 0.2408, 0.887, 0.6595], ["O", 0.9299, 0.1779, 0.6275], ["O", 0.5138, 0.9337, 0.1627], ["O", 0.4091, 0.2619, 0.8049], ["O", 0.2291, 0.0399, 0.8866], ["O", 0.9746, 0.9093, 0.6002], ["O", 0.5367, 0.9061, 0.7105], ["O", 0.1351, 0.8147, 0.4327], ["O", 0.4294, 0.3406, 0.1624], ["O", 0.1243, 0.5045, 0.3835], ["O", 0.4417, 0.1265, 0.0519], ["O", 0.8584, 0.5982, 0.769], ["O", 0.1765, 0.2739, 0.7626], ["Ta", 0.709, 0.5182, 0.8117], ["Ta", 0.9737, 0.3114, 0.7352], ["O", 0.0652, 0.1415, 0.0604], ["O", 0.8801, 0.0165, 0.7977], ["O", 0.3116, 0.5209, 0.0799], ["O", 0.3291, 0.9213, 0.3936], ["Ta", 0.3312, 0.2, 0.1865], ["O", 0.1925, 0.1186, 0.5305], ["Ta", 0.7949, 0.4329, 0.113], ["Ta", 0.9944, 0.8947, 0.4018], ["Y", 0.2961, 0.479, 0.2695], ["Ta", 0.0085, 0.6244, 0.8414], ["O", 0.6628, 0.1319, 0.9287], ["O", 0.6498, 0.3994, 0.1852], ["O", 0.6651, 0.2457, 0.3955], ["O", 0.3167, 0.4971, 0.8262], ["Ta", 0.5094, 0.7852, 0.8265], ["O", 0.6751, 0.6101, 0.3934], ["O", 0.2425, 0.0644, 0.1729], ["Y", 0.8839, 0.7998, 0.0597], ["Y", 0.0701, 0.2202, 0.409], ["O", 0.3775, 0.7694, 0.9395]]}, "run_times": ["r²SCAN and HSE06 on the channel's crystal in our DFT code (4 atoms): 11 s on 16 vCPUs (Intel Xeon).", "melt, quench and vibrations of the glass with PET-MAD, 6 runs (99 atoms): 1,060 to 2,200 s each on 4 vCPUs (AMD EPYC, Intel Xeon).", "r²SCAN relaxation of the glass in our DFT code, 6 runs (99 atoms): 220 to 513 s each on 16 vCPUs (AMD EPYC, Intel Xeon).", "levels of the glass in our DFT code, once with HSE06 and twice with dielectric-dependent PBE0, 6 runs (99 atoms): 176 to 459 s each on 16 vCPUs (AMD EPYC, Intel Xeon).", "melt and quench of the insulator on the channel with PET-MAD, 10 runs (276 atoms): 1,304 to 1,687 s each on 16 vCPUs (AMD EPYC).", "r²SCAN relaxation of the stack in our DFT code, 10 runs (366 atoms): 372 to 1,172 s each on 16 vCPUs (AMD EPYC, Intel Xeon)."]}